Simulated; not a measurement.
{"material": "amorphous SiO₂/largely crystalline HfO₂ with an oxide layer of 50% Lu and 50% Nd", "family": "dipole layers between amorphous silica and largely crystalline hafnia", "design": {"dopant": "Lu", "codopant": "Nd", "share": 50}, "added_cations_1e14_per_cm2": {"Lu": 3.63, "Nd": 3.63}, "method": "Learned potentials made this structure. NEP89 quenched the two films, and PET-MAD relaxed them, and then, with every mass set to 25 u, melted the middle of the stack at 5000 K, held it at 3200 K for 4.5 ps, cooled it to 1400 K in 9 ps and then to 100 K, and relaxed it. r²SCAN in our DFT code at 500 eV (PAW, Γ point, dipole correction) then relaxed it for up to 12 steps, towards 0.12 eV/Å. Atoms tagged 0 stayed where the potentials put them, and those tagged 2 moved as one body. The undoped stacks' and crystalline oxides' values were calculated beforehand in our DFT code, with the same PAW files. A threshold shift is the vacuum step of a blank, which is the same stack with a layer of HfO₂, less this stack's. The learned potential is poor for open 4f shells, so it melted La in place of Nd, and only the DFT relaxation tells the two apart. There Nd is trivalent, with its 4f electrons held in the core, so their levels are left out of the gap.", "check_against_measurements": "This method missed its check: for six elements, differences between mean shifts were 0.32 V off, where 0.25 was allowed and predicting no change gives 0.44. That supports a large change's direction, and not its size. The other quantities are unchecked. No measured shift was compared for Lu. No measured shift was compared for Nd.", "limits": "There is no silicon channel, gate metal or fixed charge, and the layer was put at the interface by hand. The potentials have no explicit long-range electrostatics. PET-MAD's energies favour large dipoles more than r²SCAN's do, so it probably exaggerates differences between layers. The slab's free faces can set its gap. The melt's height is fixed by an assumed volume for each oxide, which the added thickness mostly repeats.", "note": "This is one small glass. Its step scatters from glass to glass by 0.6 to 1.2 V, depending on the layer, so only the mean of many is a prediction. A state's shares are as our DFT code divides it among the atoms, and another division would give other shares.", "caution": "Some of these results are doubtful; see the notes after them.", "zero_of_the_shifts": "The blank only adds HfO₂ to HfO₂, which should shift nothing, yet its vacuum step lies 0.26 ± 0.05 V from that of the stack with no layer, for an unknown cause. So the zero of these shifts is unsure by about that much, and those from the blank were mostly more negative than the measured ones.", "threshold_shift_of_all_cells_V": {"mean": -0.295, "standard_error": 0.064, "cells": 128, "mean_from_the_stack_with_no_layer": -0.03}, "r2SCAN": {"vacuum_step_hafnia_less_silica_eV": -1.056, "slab_gap_eV": 4.133, "highest_filled_state_shares": {"Si": 0.03, "O": 0.94, "Hf": 0.0, "Nd": 0.01, "Lu": 0.02}, "lowest_empty_state_shares": {"Si": 0.01, "O": 0.43, "Hf": 0.39, "Nd": 0.15, "Lu": 0.01}, "threshold_shift_V": -0.81, "largest_force_left_eV_per_angstrom": 0.114, "dopants": {"Lu": {"effective_coordination_number": 4.95, "oxygen_bond_angstrom": 2.234, "share_of_its_oxygens_on_Si": 0.63, "share_of_its_oxygens_on_Hf": 0.32}, "Nd": {"effective_coordination_number": 6.24, "oxygen_bond_angstrom": 2.424, "share_of_its_oxygens_on_Si": 0.57, "share_of_its_oxygens_on_Hf": 0.57}}, "Si_O_Si_bridges": 38, "oxygens_on_one_Si": 20, "O_O_bonds": 0}, "structure_from_the_learned_potentials": {"cell_angstrom": [10.5, 10.5, 29.0], "elements": "Si O O O O Si O Si O O O O O O O O Si O O O O Si Si O Si Si Si Si O O O O O O O O O Si O O O Si Si O O O Si O Si Si Si Si O O Si O O O O O O O Si Si O O Si Si O Si O O O O O O O Hf O O O O O O Hf Hf Hf Hf Hf Hf Hf O O Hf Hf Hf Hf Hf Hf Hf Hf Hf Hf O O O O O Hf O O O Hf O O Hf O O O O O O O O O O O O O Hf O O Hf O O O O O Hf O O O O O Nd Nd Nd Lu O O O Lu Lu O Lu O O O O O O O Nd O", "tags": "00000110011001011111111110001000100000011011111001110100100101001111111022111212111212111222212111111221221221112122111222122212221122221112211211111111111111111111", "positions_angstrom": [[9.438, 1.567, 7.218], [3.667, 6.087, 7.378], [10.252, 8.343, 5.598], [7.912, 2.169, 7.371], [0.241, 3.894, 8.499], [0.901, 7.615, 11.726], [10.348, 1.928, 13.559], [0.986, 3.529, 7.126], [6.335, 0.138, 7.133], [7.107, 5.491, 11.59], [3.365, 0.083, 12.282], [3.45, 8.221, 8.901], [4.907, 9.695, 5.241], [0.242, 0.909, 11.137], [9.073, 8.654, 8.097], [3.07, 5.557, 13.636], [1.699, 5.052, 12.89], [1.99, 3.582, 12.257], [10.055, 4.641, 10.899], [1.412, 10.156, 14.042], [3.586, 9.027, 14.578], [7.11, 7.113, 11.656], [4.325, 1.314, 12.702], [9.224, 8.898, 15.085], [9.566, 4.674, 9.369], [6.342, 1.71, 7.488], [2.511, 9.424, 8.311], [1.383, 8.343, 5.801], [2.325, 8.385, 12.108], [2.467, 2.821, 7.248], [5.47, 8.047, 7.181], [5.261, 2.635, 6.672], [4.213, 2.404, 11.514], [9.355, 0.16, 6.438], [1.267, 4.969, 6.452], [10.402, 2.577, 6.362], [9.43, 6.233, 8.838], [3.481, 10.419, 5.653], [10.253, 1.352, 8.612], [1.807, 10.328, 9.411], [5.25, 6.409, 9.375], [2.72, 5.62, 6.131], [5.043, 6.029, 17.457], [8.066, 4.112, 9.285], [5.927, 2.217, 8.984], [5.6, 7.582, 11.938], [7.084, 1.517, 13.033], [7.583, 8.795, 5.852], [6.082, 9.27, 6.317], [2.95, 3.262, 10.958], [2.683, 9.535, 13.277], [9.253, 7.701, 9.419], [2.229, 6.995, 5.367], [9.267, 9.955, 12.658], [9.071, 9.065, 6.508], [2.196, 9.582, 5.082], [7.57, 0.956, 14.456], [1.453, 8.596, 7.407], [3.56, 4.339, 5.465], [7.973, 7.815, 10.438], [3.37, 10.364, 7.293], [0.097, 8.042, 10.391], [4.518, 7.212, 8.19], [3.714, 2.834, 6.151], [3.729, 4.6, 10.473], [0.378, 4.97, 13.794], [9.233, 8.605, 13.487], [9.777, 0.975, 12.408], [3.476, 5.815, 17.615], [0.944, 1.18, 9.722], [2.03, 2.377, 9.95], [3.457, 1.497, 5.222], [0.245, 9.78, 21.891], [3.749, 2.006, 22.099], [1.465, 6.579, 15.855], [0.132, 9.01, 18.104], [3.842, 1.812, 14.161], [7.248, 0.533, 23.48], [0.55, 6.332, 18.779], [7.244, 9.779, 21.893], [7.607, 0.975, 19.263], [1.693, 3.39, 19.942], [5.683, 3.226, 20.267], [5.496, 6.94, 23.911], [7.169, 4.611, 19.797], [3.747, 0.532, 23.478], [8.999, 2.209, 18.432], [7.113, 9.611, 19.73], [7.858, 10.221, 16.131], [1.996, 8.371, 22.376], [8.997, 3.124, 22.395], [8.994, 4.498, 23.865], [1.997, 1.683, 23.915], [9.386, 7.405, 18.548], [5.496, 8.37, 22.375], [0.529, 9.922, 19.833], [2.956, 5.34, 15.714], [5.639, 1.937, 18.767], [2.011, 2.05, 18.372], [4.858, 9.376, 16.145], [3.746, 9.372, 19.677], [7.245, 5.79, 23.49], [3.746, 5.79, 23.489], [5.509, 8.379, 20.2], [8.995, 6.939, 23.911], [5.495, 9.744, 23.842], [8.708, 5.927, 19.754], [1.994, 4.498, 23.864], [5.497, 3.122, 22.396], [6.031, 5.795, 18.679], [6.538, 9.021, 15.14], [0.051, 1.195, 19.082], [0.246, 5.789, 23.488], [5.36, 5.105, 16.073], [3.744, 4.53, 21.91], [0.247, 0.533, 23.479], [7.162, 3.33, 18.093], [2.378, 0.456, 19.535], [1.831, 3.774, 15.857], [0.245, 4.531, 21.909], [5.496, 4.498, 23.864], [7.246, 4.532, 21.909], [1.985, 8.532, 20.27], [0.246, 2.008, 22.1], [8.999, 9.743, 23.844], [1.995, 6.939, 23.909], [5.812, 0.678, 12.552], [3.746, 7.254, 22.094], [0.245, 7.253, 22.092], [8.996, 8.369, 22.376], [9.031, 6.603, 16.772], [10.309, 3.748, 17.893], [1.998, 3.122, 22.395], [8.997, 1.682, 23.917], [7.246, 7.253, 22.093], [7.248, 2.008, 22.101], [3.922, 2.41, 17.947], [8.946, 3.401, 20.212], [0.155, 4.683, 19.745], [5.499, 1.683, 23.918], [1.997, 9.745, 23.844], [3.496, 9.22, 17.645], [9.039, 8.796, 20.208], [3.741, 9.778, 21.891], [8.86, 4.153, 12.679], [6.725, 3.017, 15.654], [1.365, 8.986, 16.209], [3.928, 6.682, 11.127], [8.366, 4.582, 15.097], [5.96, 0.523, 16.799], [1.6, 1.001, 16.63], [6.1, 4.127, 9.818], [10.343, 5.031, 16.047], [5.243, 0.256, 19.667], [1.715, 1.865, 14.72], [7.763, 8.97, 17.863], [1.606, 6.139, 11.611], [8.708, 1.467, 16.633], [0.034, 7.72, 13.075], [8.333, 1.672, 11.97], [5.365, 7.506, 16.802], [7.998, 7.577, 13.063], [7.24, 6.791, 15.377], [6.682, 3.064, 13.31]]}, "structure_after_r2SCAN": {"cell_angstrom": [10.5, 10.5, 29.0], "elements": "Si O O O O Si O Si O O O O O O O O Si O O O O Si Si O Si Si Si Si O O O O O O O O O Si O O O Si Si O O O Si O Si Si Si Si O O Si O O O O O O O Si Si O O Si Si O Si O O O O O O O Hf O O O O O O Hf Hf Hf Hf Hf Hf Hf O O Hf Hf Hf Hf Hf Hf Hf Hf Hf Hf O O O O O Hf O O O Hf O O Hf O O O O O O O O O O O O O Hf O O Hf O O O O O Hf O O O O O Nd Nd Nd Lu O O O Lu Lu O Lu O O O O O O O Nd O", "tags": "00000110011001011111111110001000100000011011111001110100100101001111111022111212111212111222212111111221221221112122111222122212221122221112211211111111111111111111", "positions_angstrom": [[9.438, 1.567, 7.218], [3.667, 6.087, 7.378], [10.252, 8.343, 5.598], [7.912, 2.169, 7.371], [0.241, 3.894, 8.499], [0.804, 7.576, 11.601], [10.127, 1.892, 13.423], [0.986, 3.529, 7.126], [6.335, 0.138, 7.133], [7.11, 5.409, 11.586], [3.248, 0.051, 11.967], [3.45, 8.221, 8.901], [4.907, 9.695, 5.241], [0.289, 0.881, 11.115], [9.073, 8.654, 8.097], [2.888, 5.56, 13.418], [1.508, 5.008, 12.689], [1.905, 3.508, 12.167], [10.016, 4.581, 10.871], [1.254, 10.188, 13.699], [3.379, 8.981, 14.267], [7.053, 7.024, 11.576], [4.263, 1.219, 12.43], [9.188, 9.006, 14.884], [9.538, 4.662, 9.348], [6.342, 1.71, 7.488], [2.511, 9.424, 8.311], [1.383, 8.343, 5.801], [2.239, 8.338, 11.875], [2.467, 2.821, 7.248], [5.47, 8.047, 7.181], [5.261, 2.635, 6.672], [4.164, 2.412, 11.35], [9.355, 0.16, 6.438], [1.267, 4.969, 6.452], [10.402, 2.577, 6.362], [9.43, 6.233, 8.838], [3.481, 10.419, 5.653], [10.253, 1.352, 8.612], [1.796, 10.304, 9.406], [5.227, 6.416, 9.395], [2.72, 5.62, 6.131], [4.811, 5.924, 17.099], [8.027, 4.117, 9.252], [5.93, 2.17, 8.992], [5.546, 7.401, 12.016], [6.956, 1.396, 12.643], [7.583, 8.795, 5.852], [6.082, 9.27, 6.317], [2.88, 3.257, 10.857], [2.533, 9.548, 12.981], [9.16, 7.688, 9.387], [2.229, 6.995, 5.367], [9.148, 9.863, 12.41], [9.071, 9.065, 6.508], [2.196, 9.582, 5.082], [7.35, 0.836, 14.09], [1.453, 8.596, 7.407], [3.56, 4.339, 5.465], [7.82, 7.757, 10.33], [3.37, 10.364, 7.293], [-0.046, 8.088, 10.35], [4.518, 7.212, 8.19], [3.714, 2.834, 6.151], [3.621, 4.616, 10.4], [0.198, 4.917, 13.604], [9.178, 8.566, 13.331], [9.68, 0.885, 12.252], [3.26, 5.708, 17.371], [0.943, 1.156, 9.688], [2.002, 2.37, 9.839], [3.457, 1.497, 5.222], [-0.178, 9.637, 21.479], [3.326, 1.863, 21.687], [1.208, 6.606, 15.589], [-0.232, 8.801, 17.688], [3.804, 1.65, 13.923], [6.825, 0.39, 23.068], [0.016, 6.043, 18.03], [6.82, 9.636, 21.481], [7.2, 0.872, 18.925], [1.273, 3.26, 19.612], [5.286, 3.122, 19.849], [5.072, 6.797, 23.499], [6.798, 4.479, 19.408], [3.324, 0.389, 23.067], [8.591, 2.067, 18.082], [6.688, 9.516, 19.358], [7.628, 10.094, 15.79], [1.573, 8.228, 21.964], [8.574, 2.981, 21.983], [8.571, 4.355, 23.453], [1.574, 1.54, 23.503], [8.906, 7.3, 18.075], [5.073, 8.227, 21.963], [0.11, 9.733, 19.419], [2.65, 5.333, 15.485], [5.22, 1.826, 18.344], [1.563, 1.947, 18.018], [4.644, 9.293, 15.807], [3.33, 9.247, 19.27], [6.822, 5.647, 23.078], [3.322, 5.648, 23.078], [5.09, 8.265, 19.794], [8.572, 6.796, 23.499], [5.072, 9.602, 23.43], [8.382, 5.799, 19.375], [1.571, 4.355, 23.452], [5.074, 2.979, 21.984], [5.824, 5.793, 18.31], [6.353, 8.893, 14.823], [-0.38, 1.002, 18.684], [-0.178, 5.646, 23.077], [5.096, 4.94, 15.744], [3.321, 4.387, 21.498], [-0.176, 0.39, 23.067], [6.768, 3.217, 17.695], [1.941, 0.294, 19.115], [1.587, 3.733, 15.634], [-0.178, 4.388, 21.497], [5.073, 4.355, 23.452], [6.823, 4.389, 21.497], [1.579, 8.363, 19.854], [-0.177, 1.865, 21.688], [8.576, 9.6, 23.432], [1.572, 6.796, 23.497], [5.711, 0.539, 12.119], [3.323, 7.111, 21.682], [-0.178, 7.11, 21.68], [8.573, 8.226, 21.964], [8.48, 6.59, 16.282], [10.009, 3.504, 17.537], [1.575, 2.979, 21.984], [8.574, 1.539, 23.505], [6.823, 7.11, 21.681], [6.825, 1.865, 21.689], [3.475, 2.269, 17.605], [8.562, 3.285, 19.81], [-0.261, 4.558, 19.327], [5.076, 1.54, 23.506], [1.574, 9.602, 23.432], [3.197, 9.105, 17.226], [8.63, 8.643, 19.798], [3.318, 9.636, 21.479], [8.77, 3.941, 12.567], [6.497, 2.832, 15.28], [1.137, 8.987, 15.862], [3.817, 6.653, 11.106], [8.097, 4.439, 14.802], [5.654, 0.482, 16.421], [1.255, 0.901, 16.262], [6.074, 4.059, 9.876], [10.034, 5.057, 15.879], [4.83, 0.142, 19.252], [1.582, 1.866, 14.44], [7.379, 8.902, 17.514], [1.462, 6.098, 11.42], [8.294, 1.426, 16.266], [0.02, 7.709, 13.0], [8.279, 1.575, 11.675], [5.07, 7.356, 16.336], [7.978, 7.51, 12.933], [6.766, 6.538, 14.834], [6.52, 2.94, 12.883]]}, "notes_on_the_results": {"known_limit": "Where our DFT code holds a lanthanide's 4f shell in the core, it uses pslibrary's PAW files with an added f projector. That projector was set by agreement with VASP, so a repeat in VASP isn't wholly independent. "}, "run_times": ["melt and quench of 2 cells with the learned potential PET-MAD, 64 runs (164 atoms): 2,451 to 6,297 s each on 4 vCPUs (AMD EPYC, Intel Xeon).", "r²SCAN relaxation in our DFT code, 128 runs (164 atoms): 128 to 1,250 s each on 16 vCPUs (AMD EPYC, Intel Xeon).", "HSE06 single point in our DFT code, 4 runs (164 atoms): 422 to 1,020 s each on 16 vCPUs (AMD EPYC, Intel Xeon)."]}